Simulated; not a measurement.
{"fragment": "CH3C(C)C(CH3)CO", "formula": "C6H6O", "face": "Ru(10-15)", "about": "Part of a network of reactions for the thermal atomic layer deposition of Ru on itself. The slab was cut from the crystal at rev-vdW-DF2's lattice (a = 2.711, c = 4.276 Å), and is 7.2 Å thick, with its lowest 50% of atoms held. It has narrow (0001) terraces, between steps of both close-packed sorts. In rev-vdW-DF2's tests of this slab with Cl, CO and an adatom, a finer k-mesh than the energies' moved an energy of adsorption by up to 0.01 eV (0.6%), a wider cell (where the site was the same) by 0.01 eV (0.6%), and more held layers by 0.13 eV (7.0%), where the percentages are of those energies' mean size.", "method": "Plane-wave PAW DFT. rev-vdW-DF2 made the structures and vibrations, from starts that learned potentials proposed, and r²SCAN+rVV10, optB88-vdW and RPBE are single points on those structures. optB88-vdW is close kin to rev-vdW-DF2, so their agreement shows little, and RPBE has no dispersion, so it binds large fragments too weakly. A star marks what is adsorbed. Each fragment is alone in its cell on a clean face, where a film that grows is crowded and rough. Energies are electronic, with no zero-point energy unless they say so. The slab is Ru80, with its lowest 40 atoms held, in a cell of 1.35 nm² by 25 Å, with a dipole correction. Its k-mesh is 2×2 shifted for structures and 3×3 for energies, which are extrapolated from a Gaussian smearing of 0.2 eV. Each energy had a search for lower electronic states. rev-vdW-DF2's also tested for a magnet, and the other methods have spin only where it found one. Free molecules and solids were relaxed in rev-vdW-DF2 too, in cells and meshes of their own, and each method has one cutoff for them and the slab. Atoms count as bonded within 1.22 times the sum of their covalent radii plus 0.1 Å, and hollows of different stacking aren't told apart. Wavenumbers are with the slab held still, so by the reduced mass the stretch of a bond to one of its atoms is too low, by up to about half where that atom is much the lighter.", "search": "The learned potential PET-MAD relaxed 112 starts, which were made by docking it at random sites. It then tried 96 changes to the lowest. Another learned potential relaxed 144 more starts. DFT relaxed 5 of the proposed structures.", "known_errors": ["Against 9 binding energies of H, O and small molecules on Ru, Rh and Ir, derived from measurements, the mean absolute error was 0.33 eV (29% of the mean size) in rev-vdW-DF2, 0.49 (43%) in r²SCAN+rVV10, 0.33 (29%) in optB88-vdW and 0.29 (25%) in RPBE. In rev-vdW-DF2, all of them were too strong. RPBE's error is mostly that of NH₃ and two alkanes, which it binds too weakly or not at all. In rev-vdW-DF2, 7 differences between them of over 0.2 eV (0.61 on average) were 25% off, and 100% had the right sign. So rev-vdW-DF2 missed our pass mark (0.2 eV and 25%, with differences under 50% off and 85% right in sign). Trends between faces are barely tested. No measured case had a halogen, a precursor or a large ligand, or was on Mo or a compound.", "A random 75 early fragments were searched again, about three times as hard and from another seed. In rev-vdW-DF2 that found a state over 0.1 eV lower (3% of a mean formation energy) in 6 of them, by at most 0.8 eV. The larger ones among them had had about 50 to 65 starts on PET-MAD, where later ones have 112."], "first_starts_that_became_something_else_on_PET-MAD": {"cyclo[C(CH3)(CO)C(CH3)C]*": 2}, "formation_energy_eV": {"reaction": "6 CH4(g) + H2O(g) → CH3C(C)C(CH3)CO* + 10 H2(g)", "rev-vdW-DF2": 4.05, "r²SCAN+rVV10": 4.56, "optB88-vdW": 4.17, "RPBE": 6.66, "range": "2.61 eV, 54% of their mean size (0.51 eV without RPBE)", "signs": "agree"}, "in_rev-vdW-DF2": {"bonded": "C to 3 Ru; C to 1 Ru; C to 2 Ru; O to 2 Ru", "bonds_to_the_slab_Å": {"C1–Ru(s)": [1.99, 2.06, 2.06], "C7–Ru(s)": [2.25], "C12–Ru(s)": [2.07, 2.17], "O13–Ru(s)": [2.12, 2.22]}, "own_bonds_Å": {"C1–C2": 1.45, "C2–C3": 1.51, "C2–C7": 1.45, "C7–C8": 1.5, "C7–C12": 1.45, "C12–O13": 1.35}, "bader_charge_e": -1.18, "bader_charges_e": {"C1": -0.48, "C2": -0.08, "C3": 0.01, "C7": -0.09, "C8": 0.03, "C12": 0.33, "O13": -1.03}, "work_function_eV": {"clean": 4.87, "with_it": 4.42}, "d_band_centre_of_the_bonded_atoms_when_clean_eV": -1.46, "largest_move_of_a_slab_atom_Å": 0.15, "wavenumbers_cm-1": "97 114 129 154 181 240 254 271 289 326 365 410 469 479 527 582 617 792 911 964 976 999 1052 1111 1228 1298 1328 1345 1357 1415 1422 1431 1433 2901 2922 2967 2993 3014 3032", "poses_and_their_eV_above_it_on_the_structures_mesh": [["C to 3 Ru; C to 1 Ru; C to 2 Ru; O to 2 Ru", 0.0], ["C to 3 Ru (×2); C to 1 Ru (×2); O to 1 Ru", 0.3], ["C to 3 Ru; C to 1 Ru; O to 1 Ru", 0.55], ["C to 4 Ru; C to 1 Ru; O to 1 Ru", 0.57]], "structure_Å": "C1 0.00 0.00 -0.01; C2 0.74 0.19 1.22; C3 0.77 -0.86 2.30; H4 1.71 -0.85 2.87; H5 -0.04 -0.66 3.03; H6 0.61 -1.86 1.88; C7 0.95 1.59 1.54; C8 1.28 2.07 2.92; H9 1.53 3.14 2.91; H10 2.13 1.52 3.35; H11 0.42 1.93 3.59; C12 0.52 2.47 0.48; O13 0.33 3.79 0.66; Ru(s) 0.45 -1.23 -1.51; Ru(s) 0.14 1.57 -1.35; Ru(s) -1.97 -0.10 -0.64; Ru(s) 2.49 1.77 -0.09; Ru(s) -0.19 4.23 -1.45; Ru(s) 2.17 4.48 -0.16"}, "run_times": ["a search for a fragment's poses with the learned potential PET-MAD (93 atoms): 1,444 s on 16 vCPUs (Intel Xeon).", "relaxations with a learned potential, and not DFT (93 atoms): 10 s on one shared H100.", "rev-vdW-DF2 relaxation of a slab, 6 runs (80 to 93 atoms): 45 to 336 s each on 16 vCPUs (AMD EPYC, Intel Xeon).", "rev-vdW-DF2 single point on a slab, with a search for lower electronic states, 3 runs (80 to 93 atoms): 31 to 517 s each on 16 vCPUs (AMD EPYC).", "r²SCAN+rVV10 single point on a slab, with a search for lower electronic states, 2 runs (80 to 93 atoms): 170 to 253 s each on 16 vCPUs (AMD EPYC).", "optB88-vdW single point on a slab, with a search for lower electronic states, 2 runs (80 to 93 atoms): 45 to 184 s each on 16 vCPUs (AMD EPYC, Intel Xeon).", "RPBE single point on a slab, with a search for lower electronic states, 2 runs (80 to 93 atoms): 39 to 61 s each on 16 vCPUs (AMD EPYC, Intel Xeon).", "rev-vdW-DF2 force constants of an adsorbate by finite differences in the DFT code, 3 runs (93 atoms): 646 to 2,783 s each on 16 vCPUs (Intel Xeon)."]}